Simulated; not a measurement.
{"material": "amorphous Si₉₂B₈ oxynitride with 59% N", "nominal_atomic_percent": {"B": 3.18, "N": 35.53, "O": 24.69, "Si": 36.6}, "how_its_cells_were_made": "The learned potential PET-MAD-S 1.6 cooled 6 melts of about 99 atoms (starting temperature 4000 to 4300 K) at 110 to 120 K/ps, with its pressure corrected to DFT's, to 45% of their starting temperature, and then to 300 K in a few ps. VASP, in r²SCAN+rVV10 without spin, then relaxed each glass's atoms and volume at 0 K. Springs kept the hot anions from pairing. So fast a quench leaves more disorder than a real glass has, and the composition may really crystallise or unmix.", "cell": "Number 4 of 6. One cell's values scatter about the glass's.", "atoms_in_the_cell": {"B": 4, "N": 36, "O": 26, "Si": 37}, "structure": {"method": "A learned potential's quench, last relaxed in r²SCAN+rVV10 by our DFT code.", "cubic_cell_side_angstrom": 10.745, "positions_angstrom": {"B": [[2.4, 5.45, 3.15], [9.03, 4.61, 10.64], [8.42, 8.7, 3.03], [3.42, 4.2, 1.28]], "N": [[3.2, 5.53, 7.19], [1.25, 3.47, 5.07], [1.88, 1.17, 4.51], [5.91, 7.48, 10.69], [6.17, 3.81, 3.31], [2.66, 10.59, 1.93], [7.92, 6.38, 4.84], [10.7, 2.66, 2.62], [6.18, 8.66, 5.37], [7.97, 7.9, 1.96], [9.66, 8.25, 3.62], [1.75, 9.98, 9.92], [8.4, 3.33, 5.09], [4.51, 9.59, 9.29], [2.42, 5.83, 4.56], [3.93, 9.83, 3.93], [3.48, 8.53, 0.9], [0.56, 8.62, 1.35], [1.42, 7.71, 8.13], [5.0, 6.12, 4.67], [3.35, 8.04, 6.0], [8.11, 5.62, 0.37], [0.97, 5.18, 2.92], [6.48, 4.98, 8.98], [8.73, 3.55, 9.71], [8.85, 4.73, 2.72], [10.39, 4.57, 0.47], [3.67, 2.68, 6.53], [7.8, 9.92, 3.67], [6.24, 6.26, 2.29], [10.23, 5.7, 5.34], [8.17, 1.84, 2.69], [6.44, 1.52, 4.8], [8.19, 0.33, 6.34], [4.75, 10.45, 6.61], [3.59, 5.08, 2.42]], "O": [[0.5, 7.84, 5.64], [3.63, 6.88, 9.5], [5.63, 1.11, 2.57], [5.33, 1.19, 8.32], [9.23, 1.23, 8.6], [1.57, 5.17, 9.22], [0.59, 2.74, 9.56], [1.25, 9.45, 3.94], [7.23, 10.0, 8.48], [10.27, 0.05, 2.69], [6.11, 6.52, 6.87], [3.84, 1.21, 10.52], [9.95, 9.58, 8.47], [5.67, 9.24, 2.03], [2.21, 3.94, 0.69], [7.79, 7.09, 8.82], [6.28, 2.55, 10.08], [8.43, 5.08, 7.14], [2.82, 0.9, 8.2], [3.95, 3.47, 9.07], [1.39, 9.89, 7.08], [4.51, 3.52, 0.85], [8.78, 8.55, 6.04], [7.17, 2.73, 7.46], [3.86, 2.72, 3.93], [9.71, 1.37, 0.41]], "Si": [[8.7, 5.01, 5.54], [7.98, 6.09, 2.03], [4.07, 9.58, 2.17], [9.67, 1.38, 2.02], [2.39, 10.52, 3.62], [4.38, 8.12, 10.24], [4.09, 1.14, 7.24], [6.98, 6.31, 10.05], [3.62, 3.98, 7.62], [1.04, 4.12, 10.33], [7.16, 3.41, 8.99], [0.67, 2.25, 4.04], [6.41, 6.94, 5.31], [0.84, 9.33, 8.57], [3.21, 0.05, 9.53], [9.79, 2.2, 9.76], [7.89, 3.43, 3.4], [10.47, 4.38, 2.15], [1.91, 9.36, 0.82], [3.59, 6.38, 5.62], [2.39, 6.42, 8.57], [7.59, 2.01, 6.03], [5.4, 2.34, 3.66], [6.31, 7.83, 1.57], [9.71, 7.45, 5.12], [8.73, 10.56, 7.96], [5.65, 10.3, 8.2], [4.68, 2.57, 10.29], [7.71, 9.61, 5.4], [7.26, 5.95, 7.8], [7.07, 0.67, 3.34], [1.7, 8.38, 6.52], [5.2, 5.27, 3.15], [4.55, 9.23, 5.43], [0.09, 9.17, 2.81], [0.88, 5.15, 4.67], [2.74, 2.59, 5.08]]}}, "density": {"method": "The volume that VASP's r²SCAN+rVV10 gave after the learned potential's quench.", "known_error": "It was 4% from the measured density (root mean square) in 45 oxide glasses and dense films.", "g_per_cm3": 2.68}, "thermal_conductivity": {"method": "Calculated by the harmonic theory of Allen and Feldman, in r²SCAN+rVV10 without spin, by our plane-wave PAW DFT code. That relaxed the cell's atoms again at its volume, to 0.003 eV/Å, and found its force constants by perturbation theory, at 500 eV and Γ. They were interpolated to 4×4×4 wavevectors, with the long-ranged forces of the Born charges. A mode's diffusivity sums its couplings to the others by the heat flux, and we gave that sum's delta function a Gaussian's standard deviation of 1.8 meV, which is four spacings of the lower half of the modes. The modes have Bose–Einstein statistics, and the structure is frozen at every temperature. Anharmonicity, the long free paths of sound waves, any electrons' heat and a film's interfaces are left out.", "known_error": "It usually reads low, and it failed its check on films. For about 55 bulk oxide glasses at room temperature, it gave a median 0.8 of the measured value, and 0.65 to 1.1 for eight in ten. About a quarter of those were measured as diffusivities, which we multiplied by our own heat capacities. For 19 oxide and nitride films the median was 0.8 too, but that range was 0.5 to 1.6, and it predicted the changes between one laboratory's films no better than assuming none. In–Zn and In–Ga–Zn oxides read 0.45 to 0.75, and no oxide of Hf or Zr could be checked. Other temperatures are nearly unchecked, and the cold values can be much lower still, as Si₃N₄'s was at 100 K.", "at_300_k_w_per_m_k": 1.13, "along_x_y_and_z_at_300_k_w_per_m_k": [1.18, 1.11, 1.1], "by_temperature_w_per_m_k": {"100 K": 0.441, "150 K": 0.687, "200 K": 0.876, "250 K": 1.02, "300 K": 1.13, "400 K": 1.28, "500 K": 1.37, "600 K": 1.43}}, "dielectric_response": {"method": "Perturbation theory in r²SCAN+rVV10 by our DFT code, on a shifted 2×2×2 mesh, with the ions' part from the harmonic modes at Γ. One soft mode can dominate that part in a cell.", "known_error": "These weren't themselves checked against measurements. In 356 oxide cells both constants were a median 2% above those of a method in VASP, whose static constant erred by about 25% against measured oxides. That one was 1.6 to 1.8 times too high for five of nine films with much La or Zr, and only 0.4 to 0.6 of the four highest measured constants, those of Nb₂O₅, SrTa₂O₆, LaLuO₃ and a bismuth borate.", "electronic_dielectric_constant": 3.24, "static_dielectric_constant": 6.49, "mean_born_charges_e": {"B": 2.07, "N": -2.2, "O": -1.84, "Si": 3.21}}, "run_times": ["r²SCAN+rVV10 relaxation, perturbation theory with a field and Allen–Feldman sums in our DFT code (103 atoms): 347 s on 16 vCPUs (AMD EPYC)."]}